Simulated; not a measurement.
{"formula": "MnSc2SnO6", "space_group": "R3", "property": "band gap", "method": {"name": "HSE06, without phonons or spin–orbit coupling, but for the values that name the coupling", "program": "dft", "known_error": "In our tests on eight chalcogenides of divalent manganese, HSE06 missed the measured gap by 0.3 eV on average, and was about 1 eV too narrow in the one oxide."}, "notes": ["Whether the gap is direct is judged in the zone of the magnetic cell, which is twice as large as the crystal's primitive cell and folds its bands.", "Excitations within a partly filled d shell can absorb light far below this gap.", "That is with the moments along c, and is only an estimate, since a magnet's band edges may be other states in the two methods.", "The remaining notes are on the crystal's structure and ground state.", "r²SCAN+U can choose the wrong magnetic order, or give one to a crystal that really has none."], "values": {"band_gap_eV": 3.62, "gap_type": "direct", "least_direct_gap_eV": 3.62, "band_gap_with_spin_orbit_eV": 3.62, "sizes_of_the_largest_moments_within_atomic_spheres_μB": {"Mn": 4.19}}, "structure": {"cell": {"a": 5.352, "c": 14.373}, "sites": [["Mn", "3a", 0, 0, 0], ["Sc", "3a", 0, 0, 0.2164], ["Sc", "3a", 0, 0, 0.7188], ["Sn", "3a", 0, 0, 0.5111], ["O", "9b", 0.0044, 0.3122, 0.1152], ["O", "9b", 0.0486, 0.6811, 0.2781]], "relaxed_in": "r²SCAN+U (U = 1.7 eV on Mn)", "starting_structure": "a calculated one from the Alexandria database"}, "ground_state": {"method": "r²SCAN+U", "program": "dft", "energy_above_hull_meV_per_atom": 35, "band_gap_eV": 2.72, "band_gap_with_spin_orbit_eV": 2.72, "magnetic_order": "antiferromagnetic"}, "notes_on_the_results": {"notes": ["Spin–orbit coupling doesn't change the gap in r²SCAN+U on this structure, and so is taken not to change HSE06's."]}, "run_times": {"this_property": ["HSE06 single point with band energies (20 atoms, 36 k-points, bands at 7 k-points, spin-polarised): 1.8 min on 16 vCPUs (AMD EPYC)."]}}